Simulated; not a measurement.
{"formula": "BaTeSe3", "space_group": "Pnma", "property": "surface energy and band edges", "of": {"face": "(0 1 1)", "termination": "Se, with Ba at 0.15 Å beneath it as cut"}, "method": {"name": "r²SCAN+rVV10 on a slab, with HSE06 for the band edges that are marked so", "program": "dft", "known_error": "In our tests on ten faces, ionisation energies were on average 0.4 eV off in HSE06 and 0.8 in r²SCAN, and up to 1.1 and 1.7 too low (MgO), and seven faces' affinities 0.3 and 0.4 eV off on average, and up to 0.9 and 1.2; the surface energy is untested."}, "notes": ["The cut breaks 11.7 Ba–Se (3.40 to 3.74 Å) bonds per nm², for the two new faces together.", "The slab is bare and stoichiometric. A learned potential (PET-OMat) chose its cut and starting positions, from which r²SCAN+rVV10 relaxed it, with its middle held. A reconstruction may have been missed.", "The values leave out spin–orbit coupling.", "The remaining notes are on the crystal's structure and ground state.", "The gap in r²SCAN+rVV10 is typically 20 to 30% too narrow, by our tests."], "values": {"surface_energy_J_per_m2": 0.34, "ionisation_energy_eV": 4.87, "electron_affinity_eV": 3.4, "ionisation_energy_hse06_eV": 5.1, "electron_affinity_hse06_eV": 3.2, "gap_at_face_eV": 1.46, "tensile_surface_stress_averaged_over_directions_N_per_m": 0.0, "outer_atoms_move_out_from_slab_middle_A": {"Se": 0.06}}, "structure": {"cell": {"a": 7.561, "b": 7.218, "c": 11.449}, "sites": [["Ba", "4c", 0.2459, 0.25, 0.0868], ["Te", "4c", 0.4714, 0.25, 0.7547], ["Se", "4c", 0.1372, 0.25, 0.5533], ["Se", "8d", 0.1304, 0.5168, 0.8441]], "relaxed_in": "r²SCAN+rVV10", "starting_structure": "a calculated one from the Alexandria database", "slab": {"atoms": 60, "thickness_A": 18.3, "surface_cell": {"a": 7.56, "b": 13.53, "gamma": 90.0}}}, "ground_state": {"method": "r²SCAN+rVV10", "program": "dft", "energy_above_hull_meV_per_atom": 0, "magnetic_order": "none"}, "notes_on_the_results": {"notes": ["Another cut of this face gives 0.41 J/m²."]}, "run_times": {"this_property": ["The learned potential PET-OMat, first guess at the structure, which DFT may not use (20 atoms): 12 s on 4 vCPUs (Intel Xeon).", "The learned potential PET-OMat, screening and relaxations of candidate slabs, 3 runs (at most 128 atoms): from 30 s (1 face) to 8.3 min (15 faces) on 16 vCPUs (AMD EPYC), summing to 11 min.", "r²SCAN+rVV10 relaxation in a fixed cell, 8 runs (cell with vacuum): from 11 s (20 atoms, 9 k-points, 6 steps) to 3.5 min (60 atoms, 6 k-points, 6 steps) on 16 vCPUs, summing to 7.3 min.", "r²SCAN+rVV10 single point, 8 runs (cell with vacuum): from 16 s (40 atoms, 6 k-points) to 40 s (60 atoms, 6 k-points) on 16 vCPUs, summing to 3.1 min.", "r²SCAN+rVV10 single point, 7 runs: from 16 s (20 atoms, 3×3×3 k-mesh) to 27 s (40 atoms, 2 k-points, cell with vacuum) on 4 vCPUs (AMD EPYC), summing to 2.4 min.", "r²SCAN+rVV10 single point with band energies, 4 runs (cell with vacuum): from 33 s (40 atoms, 9 k-points, bands at 16 k-points) to 1.8 min (60 atoms, 6 k-points, bands at 14 k-points) on 16 vCPUs (AMD EPYC), summing to 4.9 min.", "r²SCAN+rVV10 single point with band energies, 2 runs (20 atoms, bands at 1 k-point): 16 s (18 k-points) and 18 s (24 k-points) on 4 vCPUs (AMD EPYC).", "HSE06 single point with band energies (20 atoms, 24 k-points, bands at 4 k-points): 62 s on 32 vCPUs (Intel Xeon).", "HSE06 single point, 4 runs (cell with vacuum): from 28 s (20 atoms, 4 k-points) to 2.1 min (40 atoms, 4 k-points) on 16 vCPUs, summing to 4.5 min.", "Together these used 8.9 vCPU-hours.", "These runs were for 4 cuts of its faces together."]}}